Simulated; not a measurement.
{"formula": "Cs2TlAgBr6", "space_group": "Fm-3m", "property": "the gap and the moments in HISS, a hybrid with two range separations", "method": {"name": "a middle-range hybrid, starting from the crystal as relaxed in r²SCAN+rVV10", "program": "dft", "run_in": "HISS", "in_general": "HISS has exact exchange only at middle range (Lucero et al., 2012). Spin–orbit coupling and zero-point motion are left out. Allowing for those, in our tests it usually beat HSE06 in main-group semiconductors above 1.5 eV (tetrahedral ones mostly within 0.3), copper and silver halides, and wide-gap ionic crystals, though there it stays too narrow. Narrower gaps were too wide, and transition-metal oxides' by up to 3 eV. The DFT code gives the levels and the moments, and our own scripts find the band edges among them.", "caveats": ["The authors of HISS fitted its three parameters partly to the band gaps of a small set of solids, and this crystal may have been among them."]}, "notes": ["The DFT code calculated the crystal as relaxed in r²SCAN+rVV10, with no atom moved, in HISS, which has exact exchange only at middle range, on PBE: at most 36%, where two electrons are 0.8 Å apart, and none where they meet or are far apart.", "The ground state has no moments and none were allowed here, so a gap that needs them would be missed."], "values": {"band_gap_by_HISS_in_eV": 0, "excess_of_the_least_direct_gap_over_the_band_gap_by_HISS_in_eV": null}, "structure": {"cell": {"a": 11.046}, "sites": [["Cs", "8c", 0.25, 0.25, 0.25], ["Tl", "4a", 0, 0, 0], ["Ag", "4b", 0.5, 0.5, 0.5], ["Br", "24e", 0.2521, 0, 0]], "relaxed_in": "r²SCAN+rVV10", "starting_structure": "a calculated one from the Materials Project"}, "notes_on_the_results": {"notes": ["Band gap (HISS): none, or under 0.05 eV. The band edges aren't followed once the gap has closed, so how far the bands overlap or have crossed is unknown.", "Band gap (r²SCAN+rVV10): none, as the valence and conduction bands overlap, by at least 0.19 eV. The density of states at the Fermi level, averaged over about 0.1 eV, is 0.16 per eV per atom."]}, "run_times": {"this_calculation": ["HISS single point with band energies (10 atoms, 4×4×4 k-mesh, bands at 3 k-points): 85 s on 16 vCPUs (AMD EPYC).", "HISS single point (10 atoms, 4×4×4 k-mesh): 29 s on 16 vCPUs (AMD EPYC).", "Together these used 30 vCPU-minutes."]}}